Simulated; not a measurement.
{"formula": "CaLaBiO", "space_group": "P4/nmm", "property": "Bader charges", "method": {"name": "r²SCAN+rVV10, with Bader's analysis of the density", "program": "our DFT code", "known_error": "In our tests on over 100 crystals, our DFT code's and VASP's mean charges of an element differed by 0.01 e in the median, and by about 0.3 e at most, in perchlorates, where our DFT code's match a calculation with all the electrons."}, "notes": ["A Bader charge is not an oxidation state: in a salt it's usually smaller, and in an alloy it also counts how the atoms share the space.", "Our own script averages the atoms' charges, and gives any maximum of the density on a bond between two like atoms of a non-metal or metalloid to those atoms.", "Electrons between the atoms, as in an electride, count as an atom's unless the density has a maximum there.", "The values leave out spin–orbit coupling."], "caution": "The crystal's structure or ground state is in some doubt; see the notes after the results.", "structure": {"origin_choice": 2, "cell": {"a": 4.761, "c": 8.972}, "sites": [["Ca", "2c", 0.25, 0.25, 0.3396], ["La", "2a", 0.75, 0.25, 0], ["Bi", "2c", 0.25, 0.25, 0.702], ["O", "2c", 0.25, 0.25, 0.0822]], "relaxed_in": "r²SCAN+rVV10", "starting_structure": "a calculated one from the Alexandria database"}, "values": {"mean_charges_e": {"Ca": 1.45, "La": 1.74, "Bi": -1.76, "O": -1.43}, "mean_basin_volumes_Å3": {"Ca": 15.4, "La": 20.4, "Bi": 52.5, "O": 13.4}}, "ground_state": {"method": "r²SCAN+rVV10", "program": "our DFT code", "energy_above_hull_meV_per_atom": 92, "magnetic_order": "none"}, "notes_on_the_results": {"notes": ["The remaining notes are on the crystal's structure and ground state.", "The ground state's bands, in r²SCAN+rVV10, touch or overlap only slightly, and that functional can close a real gap.", "Spin–orbit coupling takes the ground state's density of states at the Fermi level from 0.18 to 0.13 per eV per atom."]}, "run_times": {"this_property": ["Our DFT code, r²SCAN+rVV10 single point with Bader charges (8 atoms, 432 k-points): 42 s on 4 vCPUs (Intel Xeon)."]}}